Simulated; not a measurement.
{"material": "amorphous Si₇₉Al₂₁ oxynitride with 13% N", "nominal_atomic_percent": {"Al": 7.56, "N": 8.32, "O": 55.7, "Si": 28.42}, "how_its_cells_were_made": "The learned potential PET-MAD-S 1.6 cooled 6 melts of about 100 atoms (starting temperature 3900 to 4500 K) at 85 to 98 K/ps, with its pressure corrected to DFT's, to 45% of their starting temperature, and then to 300 K in a few ps. VASP, in r²SCAN+rVV10 without spin, then relaxed each glass's atoms and volume at 0 K. Springs kept the hot anions from pairing. So fast a quench leaves more disorder than a real glass has, and the composition may really crystallise or unmix.", "cell": "Number 2 of 6. One cell's values scatter about the glass's.", "atoms_in_the_cell": {"Al": 7, "N": 9, "O": 55, "Si": 29}, "structure": {"method": "A learned potential's quench, last relaxed in r²SCAN+rVV10 by our DFT code.", "cubic_cell_side_angstrom": 10.877, "positions_angstrom": {"Al": [[0.53, 9.42, 9.45], [2.03, 5.5, 6.42], [4.49, 3.44, 2.76], [4.26, 1.67, 5.85], [5.22, 10.02, 10.8], [9.21, 10.02, 7.24], [2.64, 2.81, 7.91]], "N": [[9.36, 3.43, 7.12], [7.24, 6.48, 2.7], [5.37, 4.77, 8.75], [3.39, 4.75, 10.64], [10.16, 7.21, 5.81], [2.58, 2.29, 9.7], [0.46, 4.75, 5.77], [4.41, 2.44, 7.46], [5.28, 2.53, 10.2]], "O": [[7.18, 3.83, 3.75], [6.05, 0.5, 1.01], [1.87, 1.72, 3.12], [10.6, 9.81, 0.03], [2.74, 4.67, 7.89], [4.97, 2.66, 4.39], [7.09, 2.59, 8.28], [7.93, 8.28, 1.27], [1.49, 7.03, 7.32], [1.32, 0.03, 9.04], [8.51, 5.45, 5.03], [1.8, 8.3, 9.57], [3.08, 9.08, 7.25], [4.17, 0.39, 2.7], [2.32, 9.25, 2.56], [7.0, 6.0, 10.81], [9.73, 3.77, 9.85], [3.26, 6.08, 5.4], [8.87, 0.79, 7.56], [4.2, 7.48, 3.31], [10.5, 8.76, 8.06], [3.49, 4.8, 2.5], [8.01, 8.94, 7.7], [3.88, 10.74, 10.01], [5.8, 5.86, 4.79], [7.91, 2.32, 0.29], [5.53, 9.67, 7.68], [1.09, 5.07, 1.28], [4.52, 8.98, 1.11], [3.72, 6.9, 8.74], [0.99, 2.7, 7.51], [1.42, 10.62, 4.65], [1.92, 0.48, 0.76], [0.02, 2.09, 5.12], [9.74, 3.72, 1.64], [9.8, 9.92, 5.64], [10.4, 1.57, 0.4], [9.49, 6.16, 0.95], [6.6, 9.51, 9.96], [7.93, 5.2, 8.52], [8.38, 8.46, 4.05], [6.29, 9.46, 2.98], [7.3, 2.09, 5.76], [6.3, 7.28, 8.62], [4.47, 10.83, 5.62], [10.31, 5.91, 8.29], [2.58, 2.0, 5.58], [0.08, 10.73, 2.45], [4.92, 8.18, 5.64], [5.88, 3.05, 1.82], [3.48, 2.47, 1.38], [0.1, 8.48, 3.72], [6.75, 1.07, 3.46], [2.78, 7.02, 1.19], [10.45, 5.67, 3.37]], "Si": [[0.01, 3.2, 6.36], [1.01, 9.73, 3.36], [4.51, 6.87, 4.78], [6.35, 2.18, 0.57], [5.8, 0.07, 2.62], [0.15, 0.19, 0.89], [2.6, 7.93, 8.26], [2.86, 1.1, 2.04], [9.79, 8.56, 4.83], [4.49, 9.48, 6.49], [6.65, 8.85, 8.51], [10.45, 5.18, 1.83], [8.18, 2.17, 7.16], [3.49, 8.19, 2.04], [6.64, 5.83, 9.21], [2.68, 5.42, 1.22], [1.42, 1.37, 4.68], [10.68, 7.23, 7.41], [7.2, 5.44, 4.07], [9.44, 2.87, 0.29], [7.93, 6.63, 1.11], [9.37, 4.55, 8.45], [2.5, 0.64, 9.89], [5.56, 3.02, 8.54], [10.13, 5.69, 4.97], [3.79, 5.32, 9.03], [6.66, 2.44, 4.34], [7.39, 8.25, 2.81], [3.7, 3.04, 10.67]]}}, "density": {"method": "The volume that VASP's r²SCAN+rVV10 gave after the learned potential's quench.", "known_error": "It was 4% from the measured density (root mean square) in 45 oxide glasses and dense films.", "g_per_cm3": 2.59}, "thermal_conductivity": {"method": "Calculated by the harmonic theory of Allen and Feldman, in r²SCAN+rVV10 without spin, by our plane-wave PAW DFT code. That relaxed the cell's atoms again at its volume, to 0.003 eV/Å, and found its force constants by perturbation theory, at 500 eV and Γ. They were interpolated to 4×4×4 wavevectors, with the long-ranged forces of the Born charges. A mode's diffusivity sums its couplings to the others by the heat flux, and we gave that sum's delta function a Gaussian's standard deviation of 1.5 meV, which is four spacings of the lower half of the modes. The modes have Bose–Einstein statistics, and the structure is frozen at every temperature. Anharmonicity, the long free paths of sound waves, any electrons' heat and a film's interfaces are left out.", "known_error": "It usually reads low, and it failed its check on films. For about 55 bulk oxide glasses at room temperature, it gave a median 0.8 of the measured value, and 0.65 to 1.1 for eight in ten. About a quarter of those were measured as diffusivities, which we multiplied by our own heat capacities. For 19 oxide and nitride films the median was 0.8 too, but that range was 0.5 to 1.6, and it predicted the changes between one laboratory's films no better than assuming none. In–Zn and In–Ga–Zn oxides read 0.45 to 0.75, and no oxide of Hf or Zr could be checked. Other temperatures are nearly unchecked, and the cold values can be much lower still, as Si₃N₄'s was at 100 K.", "at_300_k_w_per_m_k": 1.11, "along_x_y_and_z_at_300_k_w_per_m_k": [1.15, 1.16, 1.02], "by_temperature_w_per_m_k": {"100 K": 0.485, "150 K": 0.723, "200 K": 0.894, "250 K": 1.02, "300 K": 1.11, "400 K": 1.24, "500 K": 1.31, "600 K": 1.36}}, "dielectric_response": {"method": "Perturbation theory in r²SCAN+rVV10 by our DFT code, on a shifted 2×2×2 mesh, with the ions' part from the harmonic modes at Γ. One soft mode can dominate that part in a cell.", "known_error": "These weren't themselves checked against measurements. In 356 oxide cells both constants were a median 2% above those of a method in VASP, whose static constant erred by about 25% against measured oxides. That one was 1.6 to 1.8 times too high for five of nine films with much La or Zr, and only 0.4 to 0.6 of the four highest measured constants, those of Nb₂O₅, SrTa₂O₆, LaLuO₃ and a bismuth borate.", "electronic_dielectric_constant": 2.55, "static_dielectric_constant": 5.43, "mean_born_charges_e": {"Al": 2.71, "N": -2.05, "O": -1.73, "Si": 3.27}}, "run_times": ["r²SCAN+rVV10 relaxation, perturbation theory with a field and Allen–Feldman sums in our DFT code (100 atoms): 342 s on 16 vCPUs (AMD EPYC)."]}